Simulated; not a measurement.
{"subject": "InGaZnO₄ with Se on 2.78% of the O sites (1.4×10²¹ cm⁻³)", "series": ["Dopants on 2.78% of the O sites of InGaZnO₄ (1.4×10²¹ cm⁻³)", "Se on O in InGaZnO₄"], "host": {"name": "InGaZnO₄", "space_group": "R3m", "conventional_vectors_ang": {"a": [-1.655, 2.867, 0.0], "b": [3.311, 0.0, 0.0], "c": [0.0, 0.0, -25.765]}, "about": "Its lattice was relaxed beforehand in our DFT code, with r²SCAN. It's a crystal with its Ga and Zn in separate layers. Real IGZO has those mixed, and in transistors is mostly amorphous.", "conduction_edge_at": "Γ", "valence_edge_at": "0.33 of the way from Γ to Z"}, "cell": {"about": "One neutral dopant in a periodic cell with the undoped lattice, so the dopants form an ordered array, all of them substitutional, with no pairs, clusters or compensating defects. It doesn't show whether so much can be dissolved, or how much of it would be active in a real sample. In particular, one neutral dopant can't form a negative DX centre by taking another's electron.", "formula": "Zn9In9Ga9O35Se", "nearest_dopants_apart_ang": 9.9, "vectors_ang": [[-4.966, 8.601, 0.0], [9.932, 0.0, 0.0], [4.966, -0.956, -8.588]]}, "structure": {"method": "r²SCAN in VASP 6.6.1 (our patched build), on a k-mesh of 3×3×3, through Γ, with our own optimiser. PBEsol first relaxed 14 starts with no symmetry in a cell of 63 atoms: the dopant on each of the 4 distinct sites, and on the best one or two, with its neighbours moved out or in, with a bond broken in either of two ways, and shaken. r²SCAN then relaxed the lowest few there, each with the symmetry that it nearly had, and the best once more with no symmetry and a bond stretched. A form with less symmetry is taken only if it's lower by about 0.03 eV. In r²SCAN, a dopant whose valence differs from the replaced atom's began with a moment, and unless one is given lost it, or was lower without it. A hybrid's own relaxation, which wasn't run, might trap a carrier that this leaves free.", "site": "O 3a, beside 1 Ga and 3 Zn", "point_group": "m", "dopant's_move_ang": 0.26, "bonds_ang": ["Zn 2.313", "Zn 2.313", "Zn 2.317", "Ga 2.356"], "the_replaced_atom's_bonds_ang": ["Ga 1.971", "Zn 1.993", "Zn 1.993", "Zn 1.993"], "atoms_near_the_dopant_ang": ["Se 0.000 0.000 0.000", "Zn -1.974 1.115 -0.455", "Zn 1.974 1.115 -0.455", "Zn 0.000 -2.275 -0.436", "Ga 0.000 -0.028 2.355", "O 0.000 -1.965 2.285", "O -1.686 0.951 2.340", "O 1.686 0.951 2.340", "O 1.729 0.985 -2.375", "O -1.729 0.985 -2.375", "O 0.000 -2.022 -2.359", "In 0.000 -0.020 -3.296", "O -1.706 2.894 0.268", "O 1.706 2.894 0.268", "O 3.371 -0.014 0.276", "O -3.371 -0.014 0.276", "O 1.686 -2.938 0.272", "O -1.686 -2.938 0.272", "Zn 0.000 3.790 -0.288", "Zn -3.299 -1.919 -0.310", "Zn 3.299 -1.919 -0.310", "Ga -1.661 2.852 2.233", "Ga 1.661 2.852 2.233", "Ga 1.648 -2.888 2.239", "Ga 3.320 -0.010 2.246", "Ga -3.320 -0.010 2.246", "Ga -1.649 -2.888 2.239"], "other_forms": [{"energy_over_it_eV": 0.27, "site": "O 3a, beside 1 Zn and 3 In", "point_group": "m", "dopant's_move_ang": 0.26, "bonds_ang": ["Zn 2.226", "In 2.506", "In 2.506", "In 2.508"]}], "notes": ["This cell's shape keeps only a mirror of the crystal's symmetry.", "Another site or form lies close, and the other methods might prefer it."]}, "lattice_strain": {"method": "r²SCAN in VASP 6.6.1 (our patched build): the doped cell's stress, less the undoped cell's and corrected for the plane waves' cutoff and the forces left on its atoms, over the host's stiffness. This is the strain that would free the cell, to first order, averaged over the dopant's orientations. It includes the free carriers' own effect. The bands below are at the undoped lattice, and the gap's further change is the undoped host's under this strain, in r²SCAN.", "known_error": "Against measured lattices, for 17 dopants in Si, Ge, diamond, GaAs, GaSb and two oxides, the median error in the strain over the dopants' density was 0.25 Å³, or 9%, with every sign right, which passed our check. In those oxides, Nb's in SrTiO₃ was 1% too large, and Sn's in In₂O₃ 37% too small. It has no layered host.", "mean_linear_strain_percent": 0.704, "by_axis_percent": {"across c": 0.493, "along c": 1.125}, "linear_strain_over_the_dopants'_density_ang3": 5.16, "gap's_further_change_eV": -0.092}, "bands": {"method": "Each method is a self-consistent run in VASP 6.6.1 (our patched build) on the structure above, with a Gaussian smearing of 0.08 eV and no spin–orbit coupling. Our own script unfolds its orbitals by projecting them on the host's Bloch states. A doped cell's band edge is where most of the weight of the host's edge state has gone, so the dopant's own states may lie in the gap beyond it. Where the dopant splits degenerate states, an edge or valley is the mean of those that fold onto one k-point of the cell. Changes are from the same cell with no dopant, and an edge's own shift is against the mean potential at the cores of the host's atoms beyond the dopant's neighbours. A share on an atom is that of the weight within all the atoms' spheres. Carriers count as free where over half of their orbital (or 35%, if that gives a whole number of them) lies on the host's few states nearest the edge, or nearly all on its nearest dozen, and the edge itself holds some. Two filled orbitals that share one such state evenly count as one. The plane waves reach 430 eV, with the PAW files Ga_d_GW, In_d_GW, O_GW, Se_GW and Zn_GW. The array folds host states near the conduction edge onto each other, and the dopant's self-consistent potential mixes them. The scattering potential is the root-mean-square matrix element between those that first become nearly level, about 1.51 eV from the edge and 0.73 Å⁻¹ apart, times the cell's volume. Where a second band is nearly level at the same wavevector, the mean includes the element with it too, which may be zero by symmetry. In the Born approximation the rate of scattering between them goes as its square. It isn't a mobility, and says nothing of scattering between other states. It's left out where the dopant mixes them strongly with further levels. Levels are from the doped cell's valence edge, and their ranges are over the k-points that were run. The dopant's own are the states with over a quarter of their weight on it, within the energies that were looked at. For these levels, an edge that isn't well defined is taken as the undoped cell's, aligned by the potential at the cores, or, in a cell with no free carriers or partly filled band, as its lowest empty level, if that is higher.", "known_error": "For 11 isovalent dopants in tetrahedral hosts and In₂O₃, HSE06's change of gap, with the lattice free, always had the measured sign, and a median error of 0.02 eV, or 18% (15 to 34% in the meta-GGAs). It missed our check on the differences between one host's dopants. In our tests on F in ZnO and Al in Si, a cutoff of 620 eV with finer grids moved the meta-GGAs' change of gap, Fermi level and mass by at most 1%. For Al in 54 atoms of Si, a finer k-mesh moved HSE06's by 3%, 1% and under 1%. The array's shape matters. For 147 dopants in two shapes of cell, scaled to one concentration, r²SCAN's change of gap differed by a median of 0.012 eV (28% of it), and for one in ten by over 0.04 eV, or more than its own size. ", "HSE06, a screened hybrid": {"k_mesh": "2×2×2, shifted off Γ", "spin": "It was run without spin.", "outcome": "It gives no free carriers.", "undoped_gap_eV": 2.995, "conduction_edge": {"shift_eV": 0.071, "weight_kept_percent": 97, "on_the_dopant_percent": 1.4}, "valence_edge": {"note": "It isn't well defined, since the dopant spreads its weight over levels that lie well apart.", "split_between": [{"shift_eV": -0.21, "weight_percent": 50}, {"shift_eV": 0.794, "weight_percent": 27}]}, "gap_between_the_cell's_filled_and_empty_bands_at_the_k_points_run_eV": 2.252, "conduction_band_at_the_level_that_one_electron_for_each_dopant_would_reach": {"slope_over_the_undoped_band's": 1.01, "with_only_the_seven_nearest_put_down_to_the_array": 1.0, "with_the_array's_own_slowing": 1.0, "weight_kept_percent": 95, "on_the_dopant_percent": 1.7, "mostly_in_its_shell": "p", "on_the_replaced_atom_when_undoped_percent": 1.2}, "scattering_potential_for_electrons_eV_ang3": 15.0, "impurity_bands_in_the_gap": [{"range_at_its_few_k_points_eV": [0.53, 0.81], "on_the_dopant_percent": 37, "on_its_neighbours_percent": 16, "can_hold_electrons": 6}], "dopant's_own_levels": [{"shell": "p", "range_at_its_few_k_points_eV": [0.53, 0.76], "on_the_dopant_percent": 37}], "energies_looked_at_eV": [-1.3, 6.6], "notes": ["Its k-mesh is too coarse to give a wide band's mean level or filling, and may part one such band into several entries."]}, "r²SCAN, a meta-GGA": {"k_mesh": "5×5×5, through Γ", "spin": "It was run without spin.", "outcome": "It gives no free carriers.", "undoped_gap_eV": 1.749, "conduction_edge": {"shift_eV": 0.082, "weight_kept_percent": 96, "on_the_dopant_percent": 1.3}, "valence_edge": {"note": "It isn't well defined, since the dopant spreads its weight over levels that lie well apart.", "split_between": [{"shift_eV": -0.259, "weight_percent": 48}, {"shift_eV": 0.501, "weight_percent": 36}]}, "gap_between_the_cell's_filled_and_empty_bands_at_the_k_points_run_eV": 1.315, "conduction_band_at_the_level_that_one_electron_for_each_dopant_would_reach": {"slope_over_the_undoped_band's": 1.0, "with_only_the_seven_nearest_put_down_to_the_array": 1.0, "with_the_array's_own_slowing": 0.99, "weight_kept_percent": 95, "on_the_dopant_percent": 1.8, "mostly_in_its_shell": "p", "on_the_replaced_atom_when_undoped_percent": 1.2}, "scattering_potential_for_electrons_eV_ang3": 15.0, "impurity_bands_in_the_gap": [{"mean_eV": 0.3, "range_eV": [0.08, 0.52], "filled_percent": 100, "on_the_dopant_percent": 31, "on_its_neighbours_percent": 18, "can_hold_electrons": 6}], "dopant's_own_levels": [{"shell": "p", "lies": "in the gap", "mean_eV": 0.3, "range_eV": [0.08, 0.52], "filled_percent": 100, "on_the_dopant_percent": 31}], "energies_looked_at_eV": [-1.4, 5.3]}, "TASK, a meta-GGA made for band gaps": {"k_mesh": "5×5×5, through Γ", "spin": "It was run without spin.", "outcome": "It gives no free carriers.", "undoped_gap_eV": 2.672, "conduction_edge": {"shift_eV": 0.067, "weight_kept_percent": 97, "on_the_dopant_percent": 1.2}, "valence_edge": {"note": "It isn't well defined, since the dopant spreads its weight over levels that lie well apart.", "split_between": [{"shift_eV": -0.286, "weight_percent": 47}, {"shift_eV": 0.481, "weight_percent": 37}]}, "gap_between_the_cell's_filled_and_empty_bands_at_the_k_points_run_eV": 2.245, "conduction_band_at_the_level_that_one_electron_for_each_dopant_would_reach": {"slope_over_the_undoped_band's": 1.01, "with_only_the_seven_nearest_put_down_to_the_array": 1.01, "with_the_array's_own_slowing": 1.0, "weight_kept_percent": 96, "on_the_dopant_percent": 1.5, "mostly_in_its_shell": "p", "on_the_replaced_atom_when_undoped_percent": 1.1}, "scattering_potential_for_electrons_eV_ang3": 21.0, "impurity_bands_in_the_gap": [{"mean_eV": 0.27, "range_eV": [0.03, 0.49], "filled_percent": 100, "on_the_dopant_percent": 32, "on_its_neighbours_percent": 19, "can_hold_electrons": 6}], "dopant's_own_levels": [{"shell": "p", "lies": "in the gap", "mean_eV": 0.27, "range_eV": [0.03, 0.49], "filled_percent": 100, "on_the_dopant_percent": 32}], "energies_looked_at_eV": [-1.5, 6.2]}, "LAK, a meta-GGA made for gaps and bonding": {"k_mesh": "5×5×5, through Γ", "spin": "It was run without spin.", "outcome": "It gives no free carriers.", "undoped_gap_eV": 1.981, "conduction_edge": {"shift_eV": 0.096, "weight_kept_percent": 96, "on_the_dopant_percent": 1.2}, "valence_edge": {"note": "It isn't well defined, since the dopant spreads its weight over levels that lie well apart.", "split_between": [{"shift_eV": -0.272, "weight_percent": 47}, {"shift_eV": 0.473, "weight_percent": 37}]}, "gap_between_the_cell's_filled_and_empty_bands_at_the_k_points_run_eV": 1.59, "conduction_band_at_the_level_that_one_electron_for_each_dopant_would_reach": {"slope_over_the_undoped_band's": 1.0, "with_only_the_seven_nearest_put_down_to_the_array": 1.0, "with_the_array's_own_slowing": 0.99, "weight_kept_percent": 95, "on_the_dopant_percent": 1.7, "mostly_in_its_shell": "p", "on_the_replaced_atom_when_undoped_percent": 1.2}, "scattering_potential_for_electrons_eV_ang3": 19.0, "impurity_bands_in_the_gap": [{"mean_eV": 0.27, "range_eV": [0.04, 0.49], "filled_percent": 100, "on_the_dopant_percent": 31, "on_its_neighbours_percent": 18, "can_hold_electrons": 6}], "dopant's_own_levels": [{"shell": "p", "lies": "in the gap", "mean_eV": 0.27, "range_eV": [0.04, 0.49], "filled_percent": 100, "on_the_dopant_percent": 31}], "energies_looked_at_eV": [-1.4, 5.6]}, "agreement": "The methods agree on the number of free carriers."}, "run_times": ["PBEsol relaxation of a doped cell in VASP, 14 runs (63 atoms): 161 to 497 s each on 8 vCPUs (AMD EPYC, Intel Xeon).", "r²SCAN relaxation of a doped cell in VASP, 3 runs (63 atoms): 2,218 to 3,620 s each on 32 vCPUs (AMD EPYC, Intel Xeon).", "r²SCAN stress of the doped cell in VASP (63 atoms): 3,141 s on 32 vCPUs (Intel Xeon).", "r²SCAN stress of the undoped cell in VASP (63 atoms): 3,792 s on 32 vCPUs (AMD EPYC).", "r²SCAN bands of the doped cell in VASP (63 atoms): 2,549 s on 32 vCPUs (Intel Xeon).", "r²SCAN bands of the undoped cell in VASP (63 atoms): 2,263 s on 32 vCPUs (AMD EPYC).", "TASK bands of the doped cell in VASP (63 atoms): 2,791 s on 32 vCPUs (AMD EPYC).", "TASK bands of the undoped cell in VASP (63 atoms): 4,301 s on 32 vCPUs (AMD EPYC).", "LAK bands of the doped cell in VASP (63 atoms): 1,717 s on 32 vCPUs (AMD EPYC).", "LAK bands of the undoped cell in VASP (63 atoms): 1,437 s on 32 vCPUs (Intel Xeon).", "HSE06 bands of the doped cell in VASP (63 atoms): 7,123 s on 32 vCPUs (AMD EPYC).", "HSE06 bands of the undoped cell in VASP (63 atoms): 5,249 s on 32 vCPUs (AMD EPYC)."]}